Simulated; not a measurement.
{"formula": "Ba2AlS4", "space_group": "P-1", "property": "surface energy and band edges", "of": {"face": "(0 1 0)", "termination": "Ba, with Ba at 0.43 Å and 3 S at 0.71 Å beneath it as cut"}, "method": {"name": "r²SCAN+rVV10 on a slab, with HSE06 for the band edges that are marked so", "program": "dft", "known_error": "In our tests on ten faces, ionisation energies were on average 0.4 eV off in HSE06 and 0.8 in r²SCAN, and up to 1.1 and 1.7 too low (MgO), and seven faces' affinities 0.3 and 0.4 eV off on average, and up to 0.9 and 1.2; the surface energy is untested."}, "notes": ["The cut breaks 12.7 Ba–S (3.17 to 3.52 Å) bonds per nm², for the two new faces together.", "The slab is bare and stoichiometric. A learned potential (PET-OMat) chose its cut and starting positions, from which r²SCAN+rVV10 relaxed it, with its middle held. A reconstruction may have been missed.", "The remaining notes are on the crystal's structure and ground state.", "The gap in r²SCAN+rVV10 is typically 20 to 30% too narrow, by our tests."], "values": {"surface_energy_J_per_m2": 0.43, "ionisation_energy_eV": 4.52, "electron_affinity_eV": 2.42, "ionisation_energy_hse06_eV": 4.89, "electron_affinity_hse06_eV": 2.0, "gap_at_face_eV": 2.09, "tensile_surface_stress_averaged_over_directions_N_per_m": 0.1, "outer_atoms_move_out_from_slab_middle_A": {"Ba": -0.44}}, "structure": {"cell": {"a": 6.19, "b": 9.874, "c": 12.732, "alpha": 104.14, "beta": 90.32, "gamma": 91.25}, "sites": [["Ba", "2i", 0.2361, 0.0753, 0.384], ["Ba", "2i", 0.2502, 0.4209, 0.1026], ["Ba", "2i", 0.255, 0.9017, 0.853], ["Ba", "2i", 0.2567, 0.6239, 0.4735], ["Al", "2i", 0.1779, 0.8023, 0.1182], ["Al", "2i", 0.3188, 0.2021, 0.6965], ["S", "2i", 0.076, 0.3456, 0.3127], ["S", "2i", 0.1849, 0.2313, 0.8648], ["S", "2i", 0.235, 0.3305, 0.584], ["S", "2i", 0.2455, 0.0231, 0.1155], ["S", "2i", 0.2555, 0.6486, 0.9647], ["S", "2i", 0.2677, 0.9717, 0.6117], ["S", "2i", 0.3182, 0.7469, 0.2682], ["S", "2i", 0.4159, 0.3446, 0.3136]], "relaxed_in": "r²SCAN+rVV10", "starting_structure": "a guess, made by putting other elements into another crystal's structure, and relaxing or resizing it with learned potentials", "slab": {"atoms": 84, "thickness_A": 28.7, "surface_cell": {"a": 6.19, "b": 12.73, "gamma": 89.7}}}, "ground_state": {"method": "r²SCAN+rVV10", "program": "dft", "energy_above_hull_meV_per_atom": 0, "magnetic_order": "none"}, "run_times": {"this_property": ["The learned potential PET-OMat, first guess at the structure, which DFT may not use (28 atoms): 9 s on 4 vCPUs (AMD EPYC).", "The learned potential PET-OMat, screening and relaxations of candidate slabs, 3 runs (at most 128 atoms): from 59 s (1 face) to 9.5 min (14 faces) on 16 vCPUs, summing to 13 min.", "r²SCAN+rVV10 relaxation in a fixed cell, 8 runs (cell with vacuum): from 14 s (28 atoms, 6 k-points, 5 steps) to 81 s (84 atoms, 4 k-points, 7 steps) on 16 vCPUs (AMD EPYC), summing to 5.4 min.", "r²SCAN+rVV10 single point, 15 runs: from 8 s (28 atoms, 4 k-points, cell with vacuum) to 42 s (84 atoms, 6 k-points, cell with vacuum) on 16 vCPUs, summing to 5.4 min.", "r²SCAN+rVV10 single point with band energies, 6 runs: from 7 s (28 atoms, 18 k-points, bands at 1 k-point) to 95 s (84 atoms, 8 k-points, bands at 17 k-points, cell with vacuum) on 16 vCPUs (AMD EPYC), summing to 5.4 min.", "HSE06 single point with band energies (28 atoms, 12 k-points, bands at 1 k-point): 22 s on 32 vCPUs (AMD EPYC).", "HSE06 single point, 4 runs (cell with vacuum): from 26 s (28 atoms, 4 k-points) to 67 s (56 atoms, 2 k-points) on 16 vCPUs (AMD EPYC), summing to 3.5 min.", "Together these used 9.0 vCPU-hours.", "These runs were for 4 cuts of its faces together."]}}